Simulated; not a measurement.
{"case": "In in place of Si at the interface of C49-TiSi₂(010) on Si(001)", "method": "The results below are calculated by density functional theory, and not measured. Each follows the name of its functional. The learned potential PET-MAD relaxed 225 starting structures. From its lowest, undistorted sites and displacements of the best, r²SCAN in our DFT code (PAW, 500 eV, Gaussian smearing of 0.1 eV) relaxed 29 to 0.02 eV/Å on a shifted 3×3 k-mesh, and gave the listed sites' values on 6×6. The slab has a dipole correction. Its two ends are held, at the distance that PET-MAD's relaxation or else the clean cell gave, unless r²SCAN's stress across it was over 0.3 GPa and so reset that. HSE06, also in our DFT code, ran on the whole cell at r²SCAN's structures. Its value is its difference from r²SCAN on 4×4, added to r²SCAN's. Taking that on 3×3 instead moves the energies and shifts that are given by up to 0.01 eV. For 4 of HSE06's sites our DFT code warned that a state with a gap or unpaired electrons might lie lower, which wasn't pursued. Band edges are the bulk crystal's in the same functional, placed in the cell by the potential at its atoms. For the lower density, only each region's lowest site, and any undistorted rival of a distorted one, were relaxed again by r²SCAN in a wider cell, with spin where they had it and values on 3×3. The meshes leave a change of under about 0.03 eV between the densities unresolved. A site has spin only where a moment is given. Nothing has spin–orbit coupling.", "check_against_measurements": "This method failed its check against measurements: r²SCAN missed 14 segregation and partition energies at silicides and germanides by 0.46 eV (root mean square), against 0.28 eV for guessing zero, though nearly all of those rest on one study each and about half weren't at equilibrium. Its shifts at the lowest site missed 22 measured changes in the effective barrier, mostly at unknown densities of dopant, by 0.26 eV, against 0.29 eV for guessing no change, and had the right sign for only 11 of the 15 that were 0.1 eV or more. No measurement tested the segregation energy from the semiconductor's interior, which site is lowest, the barriers themselves, or any value in HSE06 or at the lower density.", "numerical_checks": "In 24 cases at contacts, r²SCAN single points in VASP came within 0.08 eV of our DFT code's for one segregation energy each and any shift, and a finer k-mesh moved those by up to 0.04 eV. A longer search found no lower site for that energy but for a form of Se in Si that only a dense sheet can take. A slab thinner by a fifth moved four dopants' energies at one contact by up to 0.07 eV from the semiconductor's interior and 0.13 eV from the metal's.", "limits": "This is one ordered interface at 0 K, with one dopant atom in each cell. It has no steps, dislocations, vacancies, clusters or second phases, which can dominate a real sample, and nothing tests whether so much of the dopant would dissolve.", "interface": "Calculated figures here are r²SCAN's, unless another method is named. C49-TiSi₂ (space group Cmcm, with a = 3.53, b = 13.52 and c = 3.57 Å before straining) is laid with its (010) face on Si(001), and its [0 0 1] direction along the semiconductor's [1 3 0]. The semiconductor has r²SCAN's own lattice, and the contact is strained to fit it, by −3.4% along that direction and −2.4% across it. That leaves it under a mean compression of 8.3 GPa, which a relaxed film lacks. That stress raises a dopant's energy inside the contact by about 0.26 eV for each 5 Å³ that it adds, and does the opposite for one that shrinks the crystal. This orientation was picked because it fits a small cell, and needn't be the one in which a real film grows. The Si ends in a plane of 4 Si, with 1 bond between those atoms. The next plane has 5 Si, and the one over it 5 Ti. The bonds from the semiconductor to the contact, up to 1.2 times the sum of the covalent radii, are 6 Si–Si of 2.36 to 2.56 Å and 4 Si–Ti of 2.67 to 2.79 Å. The slab has 29 Å of the semiconductor under 17 Å of the contact. The contact's far face is held on the strained crystal's sites, and is bare. Hydrogen closes every bond of the semiconductor's far face. The learned potential PET-MAD searched over where each crystal ends and how the two lie, with single atoms of Ti and Si added or removed, and r²SCAN relaxed 10 of its lowest structures. The lowest of those was taken. Short anneals with that potential then found no lower arrangement of the same atoms, and in r²SCAN another is only 0.10 eV higher. The search may have missed a lower structure, and kept only abrupt ones, so any mixing or further reaction of the two crystals is left out. The structure wasn't compared with a measured one.", "definitions": "The segregation energy is that of the cell with In on the lowest site found at the interface, less that with it on the lowest found in one side's interior, both in place of Si. It is negative where the dopant prefers the interface, which reaches from about 3.9 Å under the boundary to 4.7 Å over it. The boundary is the height at which Si, below, meets C49-TiSi₂. The energies in sites count from that lowest site at the interface. Every cell is neutral and has one dopant, so in an interior too the dopants form a sheet. Its carriers can pass to the other side, 1 to 2 nm away, so that reference isn't a bulk crystal's at a set Fermi level. The shift is the doped cell's barrier for electrons less the clean cell's, from the electrostatic potential at the deep atoms of each side, so that it includes any band bending in the first 1 to 2 nm. The barrier for holes changes by as much the other way. A barrier lies between the Fermi level and a band edge of bulk Si, and is negative where the Fermi level is in that band. In was also tried in place of Ti or as an interstitial, with DFT only where the potential put that near the lowest. Sites that replace different atoms are compared at the chemical potentials that the crystals Si and TiSi₂ set.", "warnings": ["Some of these results are doubtful; see the notes after them."], "dopant_density_in_1e14_per_cm2": 1.69, "segregation_energy_eV": {"from the interior of Si": {"r2SCAN": -1.11, "HSE06": -1.25}, "from the interior of C49-TiSi₂": {"r2SCAN": -1.49, "HSE06": -1.54}}, "electron_barrier_shift_eV": {"r2SCAN": 0.16, "HSE06": 0.22}, "lowest_site_at_the_interface": {"relaxed_in": "r2SCAN", "place": "the first atomic layer of Si", "sort": "in place of Si", "height_over_the_boundary_A": -0.9, "neighbours": "5 Si at 2.53 to 2.98 Å and 2 Ti at 2.94 to 3.47 Å", "replaces_atom": 87}, "partition_energy_eV": {"inside C49-TiSi₂ less inside Si": {"r2SCAN": 0.37, "HSE06": 0.29}}, "barriers_eV": {"r2SCAN": {"clean": {"for electrons": 0.4, "for holes": 0.38}, "doped": {"for electrons": 0.56, "for holes": 0.22}}, "HSE06": {"clean": {"for electrons": 0.53, "for holes": 0.62}, "doped": {"for electrons": 0.75, "for holes": 0.4}}}, "at_a_lower_density_in_r2SCAN": {"dopant_density_in_1e14_per_cm2": 0.84, "segregation_energy_eV": {"from the interior of Si": -1.18, "from the interior of C49-TiSi₂": -1.45}, "electron_barrier_shift_eV": 0.1, "neighbours_at_the_interface": "5 Si at 2.53 to 3.04 Å and 2 Ti at 2.93 to 3.49 Å"}, "sites": [{"relaxed_in": "r2SCAN", "place": "the interior of Si", "sort": "in place of Si", "height_over_the_boundary_A": -15.8, "neighbours": "4 Si at 2.52 to 2.54 Å", "replaces_atom": 61, "counts_as_the_interface": false, "energy_eV": {"r2SCAN": 1.11, "HSE06": 1.25}, "raises_the_upper_ends_levels_against_the_lowers_by_eV": {"r2SCAN": -0.21}}, {"relaxed_in": "r2SCAN", "place": "the sixth atomic layer of Si", "sort": "in place of Si", "height_over_the_boundary_A": -7.6, "neighbours": "4 Si at 2.51 to 2.54 Å", "replaces_atom": 49, "counts_as_the_interface": false, "energy_eV": {"r2SCAN": 1.08}, "raises_the_upper_ends_levels_against_the_lowers_by_eV": {"r2SCAN": -0.21}}, {"relaxed_in": "r2SCAN", "place": "the third atomic layer of Si", "sort": "in place of Si", "height_over_the_boundary_A": -3.4, "neighbours": "4 Si at 2.52 to 2.56 Å", "replaces_atom": 91, "counts_as_the_interface": true, "energy_eV": {"r2SCAN": 0.68, "HSE06": 0.73}, "electron_barrier_shift_eV": {"r2SCAN": 0.25, "HSE06": 0.42}}, {"relaxed_in": "r2SCAN", "place": "the second atomic layer of Si", "sort": "in place of Si", "height_over_the_boundary_A": -1.9, "neighbours": "5 Si at 2.57 to 2.83 Å", "replaces_atom": 86, "moved_off_that_site_A": 0.4, "counts_as_the_interface": true, "energy_eV": {"r2SCAN": 0.18}, "electron_barrier_shift_eV": {"r2SCAN": 0.14}}, {"relaxed_in": "r2SCAN", "place": "the first atomic layer of Si", "sort": "in place of Si", "height_over_the_boundary_A": -0.9, "neighbours": "5 Si at 2.53 to 2.98 Å and 2 Ti at 2.94 to 3.47 Å", "replaces_atom": 87, "counts_as_the_interface": true, "energy_eV": {"r2SCAN": 0.0, "HSE06": 0.0}, "electron_barrier_shift_eV": {"r2SCAN": 0.16, "HSE06": 0.22}}, {"relaxed_in": "r2SCAN", "place": "the first atomic layer of C49-TiSi₂", "sort": "in place of Si", "height_over_the_boundary_A": 0.4, "neighbours": "5 Si at 2.61 to 3.11 Å and 4 Ti at 2.69 to 3.16 Å", "replaces_atom": 94, "moved_off_that_site_A": 0.6, "counts_as_the_interface": true, "energy_eV": {"r2SCAN": 0.02, "HSE06": 0.14}, "electron_barrier_shift_eV": {"r2SCAN": -0.1, "HSE06": -0.1}}, {"relaxed_in": "r2SCAN", "place": "the first atomic layer of C49-TiSi₂", "sort": "in place of Si", "height_over_the_boundary_A": 0.5, "neighbours": "1 Si at 2.60 Å and 4 Ti at 2.70 to 2.94 Å", "replaces_atom": 82, "moved_off_that_site_A": 0.5, "counts_as_the_interface": true, "energy_eV": {"r2SCAN": 0.15}, "electron_barrier_shift_eV": {"r2SCAN": 0.06}}, {"relaxed_in": "r2SCAN", "place": "the interior of C49-TiSi₂", "sort": "in place of Si", "height_over_the_boundary_A": 10.6, "neighbours": "4 Si at 2.54 Å and 4 Ti at 2.74 to 2.75 Å", "replaces_atom": 171, "counts_as_the_interface": false, "energy_eV": {"r2SCAN": 1.49, "HSE06": 1.54}}], "change_in_an_electrons_potential_energy": {"about": "In r²SCAN, with the dopant on that lowest site: the median over the other atoms in slices of 4 Å, against the deep atoms of Si.", "height_over_the_boundary_A": [-29, -26, -23, -19, -14, -10, -6, -2, 2, 7, 10, 14, 17], "eV": [0.0, 0.0, 0.0, 0.0, 0.0, 0.0, 0.0, 0.02, -0.15, -0.15, -0.16, -0.16, -0.16]}, "structures": {"about": "Cartesian positions in Å, both relaxed in r²SCAN. The doped one has the lowest site at the interface, and began from PET-MAD's relaxed structure. Atoms count from 1.", "cell": [[7.6993, 0.0, 0.0], [0.0, 7.6993, 0.0], [0.0, 0.0, 61.1547]], "boundary_z": 37.22, "held_atoms": [1, 2, 9, 10, 17, 18, 25, 26, 33, 34, 35, 36, 37, 38, 39, 40, 141, 143, 144, 149, 151, 152, 157, 159, 160, 165, 167, 168, 173, 175, 176], "clean": ["Si 3.557 3.854 7.873", "Si 3.905 5.779 9.159", "Si 5.825 1.930 10.520", "Si 5.788 3.855 11.880", "Si 0.014 0.005 13.240", "Si 0.016 1.930 14.601", "Si 1.941 5.780 15.962", "Si 1.941 0.005 17.323", "Si 3.558 0.004 7.873", "Si 3.905 1.929 9.159", "Si 5.825 5.779 10.520", "Si 5.788 0.005 11.880", "Si 0.014 3.855 13.240", "Si 0.016 5.780 14.601", "Si 1.941 1.930 15.962", "Si 1.941 3.856 17.323", "Si 7.406 3.855 7.877", "Si 0.056 5.780 9.162", "Si 1.976 1.930 10.520", "Si 1.939 3.855 11.880", "Si 3.864 0.005 13.241", "Si 3.866 1.930 14.602", "Si 5.791 5.780 15.963", "Si 5.791 0.006 17.325", "Si 7.405 0.005 7.877", "Si 0.055 1.930 9.162", "Si 1.977 5.780 10.520", "Si 1.939 0.005 11.880", "Si 3.864 3.855 13.241", "Si 3.866 5.780 14.602", "Si 5.791 1.930 15.963", "Si 5.791 3.855 17.325", "H 2.084 3.853 7.670", "H 4.124 3.854 6.500", "H 2.085 0.004 7.669", "H 4.125 0.004 6.500", "H 0.270 3.855 6.503", "H 5.932 3.857 7.678", "H 5.931 0.006 7.679", "H 0.269 0.005 6.503", "Si 3.865 3.856 18.685", "Si 3.865 5.781 20.047", "Si 5.790 1.931 21.404", "Si 5.790 3.855 22.765", "Si 0.012 0.007 24.131", "Si 0.013 1.932 25.493", "Si 1.941 5.781 26.832", "Si 1.935 7.697 28.195", "Si 3.852 3.857 29.578", "Si 3.865 0.006 18.685", "Si 3.864 1.931 20.046", "Si 5.791 5.781 21.406", "Si 5.791 0.008 22.765", "Si 0.011 3.855 24.130", "Si 0.007 5.780 25.491", "Si 1.941 1.932 26.847", "Si 1.947 3.865 28.195", "Si 3.840 0.003 29.572", "Si 0.017 3.856 18.685", "Si 0.017 5.780 20.047", "Si 1.941 1.931 21.411", "Si 1.941 3.857 22.774", "Si 3.871 0.007 24.130", "Si 3.869 1.931 25.493", "Si 5.791 5.781 26.871", "Si 5.788 0.012 28.233", "Si 0.042 3.861 29.572", "Si 0.017 0.006 18.685", "Si 0.018 1.931 20.046", "Si 1.941 5.781 21.410", "Si 1.941 0.006 22.774", "Si 3.869 3.856 24.131", "Si 3.875 5.782 25.491", "Si 5.791 1.931 26.862", "Si 5.794 3.851 28.233", "Si 0.031 0.006 29.578", "Si 3.858 5.783 30.941", "Si 5.791 1.932 32.186", "Si 5.746 3.801 33.576", "Si 7.690 7.697 35.047", "Si 0.005 1.911 36.420", "Si 3.450 6.584 38.231", "Si 3.818 1.926 30.931", "Si 5.791 5.782 32.290", "Si 5.836 0.063 33.577", "Si 7.598 3.819 35.003", "Si 7.041 5.776 36.259", "Si 1.941 1.935 37.767", "Si 0.025 5.780 30.941", "Si 1.941 1.932 32.390", "Si 1.907 3.900 33.739", "Si 3.984 0.047 35.004", "Si 3.878 1.955 36.421", "Si 6.501 0.504 38.177", "Si 0.065 1.937 30.931", "Si 1.941 5.782 32.319", "Si 1.975 7.664 33.739", "Si 3.892 3.867 35.048", "Si 4.540 5.789 36.260", "Si 5.080 3.367 38.178", "Ti 1.166 7.320 38.961", "Ti 6.557 0.385 42.940", "Si 1.170 7.319 43.556", "Si 7.329 6.559 40.881", "Si 0.401 1.165 40.927", "Ti 4.208 1.212 38.957", "Ti 1.941 1.936 42.971", "Si 4.256 1.167 43.559", "Si 2.696 0.401 40.921", "Si 3.481 2.706 40.927", "Ti 2.716 4.250 38.961", "Ti 0.389 5.016 42.934", "Si 2.711 4.252 43.556", "Si 1.185 3.470 40.921", "Si 1.941 5.785 40.912", "Ti 7.373 2.658 38.957", "Ti 5.024 3.486 42.940", "Si 7.325 2.704 43.559", "Si 5.790 1.936 40.916", "Si 6.557 4.242 40.883", "Ti 5.791 5.785 38.748", "Ti 3.493 6.555 42.934", "Si 5.790 5.785 43.573", "Si 4.252 5.012 40.881", "Si 5.024 7.328 40.883", "Si 0.433 4.986 38.231", "Ti 2.710 0.396 45.803", "Si 0.400 1.162 45.160", "Ti 5.790 1.936 45.805", "Si 3.481 2.709 45.160", "Ti 4.252 5.016 45.806", "Si 1.941 5.785 45.165", "Ti 1.171 3.476 45.803", "Si 6.561 4.243 45.169", "Ti 7.329 6.555 45.806", "Si 5.020 7.327 45.169", "Ti 0.401 1.166 49.816", "Si 2.710 0.396 50.507", "Si 1.171 7.326 47.814", "Si 1.941 1.936 47.817", "Ti 4.250 1.166 52.649", "Si 1.941 1.936 52.151", "Si 2.711 0.397 54.654", "Si 3.480 2.706 54.655", "Ti 3.481 2.706 49.816", "Si 5.790 1.936 50.507", "Si 4.251 1.166 47.815", "Si 5.020 3.476 47.819", "Ti 7.330 2.706 52.649", "Si 5.020 3.476 52.151", "Si 5.790 1.936 54.654", "Si 6.560 4.246 54.655", "Ti 1.941 5.786 49.816", "Si 4.250 5.016 50.507", "Si 2.710 4.246 47.814", "Si 3.480 6.557 47.819", "Ti 5.790 5.786 52.649", "Si 3.481 6.556 52.150", "Si 4.250 5.016 54.654", "Si 5.020 7.326 54.655", "Ti 6.560 4.246 49.818", "Si 1.171 3.476 50.507", "Si 7.330 2.706 47.815", "Si 0.401 5.015 47.819", "Ti 2.710 4.246 52.649", "Si 0.401 5.016 52.150", "Si 1.171 3.476 54.654", "Si 1.941 5.786 54.655", "Ti 5.021 7.326 49.818", "Si 7.330 6.556 50.507", "Si 5.790 5.786 47.816", "Si 6.561 0.396 47.819", "Ti 1.171 7.326 52.649", "Si 6.560 0.396 52.151", "Si 7.330 6.556 54.654", "Si 0.401 1.166 54.655"], "doped": ["Si 3.557 3.854 7.695", "Si 3.905 5.779 8.981", "Si 5.827 1.938 10.343", "Si 5.800 3.864 11.705", "Si 0.028 0.021 13.067", "Si 0.037 1.948 14.430", "Si 1.965 5.805 15.792", "Si 1.972 0.032 17.155", "Si 3.558 0.004 7.695", "Si 3.905 1.929 8.981", "Si 5.827 5.787 10.343", "Si 5.800 0.015 11.705", "Si 0.028 3.871 13.067", "Si 0.037 5.798 14.429", "Si 1.965 1.955 15.793", "Si 1.972 3.883 17.155", "Si 7.406 3.855 7.699", "Si 0.056 5.780 8.984", "Si 1.979 1.938 10.343", "Si 1.951 3.864 11.705", "Si 3.878 0.022 13.068", "Si 3.887 1.948 14.431", "Si 5.815 5.805 15.793", "Si 5.822 0.032 17.156", "Si 7.405 0.005 7.699", "Si 0.055 1.930 8.983", "Si 1.979 5.787 10.344", "Si 1.951 0.015 11.705", "Si 3.878 3.871 13.068", "Si 3.887 5.798 14.430", "Si 5.815 1.955 15.794", "Si 5.822 3.883 17.156", "H 2.084 3.853 7.492", "H 4.124 3.854 6.322", "H 2.085 0.004 7.491", "H 4.125 0.004 6.322", "H 0.270 3.855 6.325", "H 5.932 3.857 7.500", "H 5.931 0.006 7.501", "H 0.269 0.005 6.324", "Si 3.899 3.890 18.518", "Si 3.906 5.816 19.883", "Si 5.833 1.974 21.240", "Si 5.840 3.897 22.607", "Si 0.067 0.061 23.967", "Si 0.074 1.983 25.339", "Si 2.001 5.845 26.675", "Si 2.004 7.754 28.056", "Si 3.930 3.945 29.408", "Si 3.899 0.039 18.519", "Si 3.905 1.967 19.879", "Si 5.833 5.822 21.246", "Si 5.841 0.053 22.603", "Si 0.066 3.903 23.971", "Si 0.071 5.836 25.324", "Si 2.002 1.988 26.702", "Si 2.013 3.934 28.041", "Si 3.924 0.060 29.424", "Si 0.050 3.889 18.519", "Si 0.057 5.815 19.883", "Si 1.985 1.973 21.245", "Si 1.992 3.898 22.611", "Si 3.922 0.059 23.970", "Si 3.927 1.981 25.340", "Si 5.858 5.841 26.699", "Si 5.860 0.061 28.074", "Si 0.107 3.930 29.419", "Si 0.050 0.039 18.519", "Si 0.058 1.967 19.881", "Si 1.984 5.822 21.248", "Si 1.992 0.052 22.609", "Si 3.920 3.904 23.974", "Si 3.932 5.835 25.330", "Si 5.853 1.987 26.709", "Si 5.867 3.921 28.066", "Si 0.093 0.062 29.437", "Si 3.939 5.848 30.814", "Si 5.859 2.035 32.045", "Si 5.841 3.873 33.505", "Si 7.823 7.930 34.806", "Si 0.033 1.981 36.334", "Si 3.349 6.554 38.123", "Si 3.921 2.013 30.738", "Si 5.868 5.852 32.185", "Si 5.910 0.169 33.434", "Si 7.747 3.829 34.885", "In 7.146 5.939 36.213", "Si 1.939 1.923 37.724", "Si 0.093 5.837 30.813", "Si 2.049 2.007 32.168", "Si 2.009 3.915 33.574", "Si 4.054 0.119 34.862", "Si 3.888 1.975 36.354", "Si 6.444 0.514 38.009", "Si 0.129 2.007 30.774", "Si 2.015 5.840 32.190", "Si 2.091 7.779 33.538", "Si 3.946 3.898 34.950", "Si 4.389 5.864 36.168", "Si 5.053 3.361 38.188", "Ti 1.111 7.306 38.940", "Ti 6.534 0.369 42.933", "Si 1.147 7.299 43.548", "Si 7.295 6.534 40.867", "Si 0.377 1.137 40.910", "Ti 4.171 1.180 38.909", "Ti 1.922 1.910 42.961", "Si 4.236 1.149 43.552", "Si 2.671 0.381 40.900", "Si 3.464 2.680 40.913", "Ti 2.711 4.225 38.973", "Ti 0.368 4.996 42.919", "Si 2.689 4.231 43.546", "Si 1.166 3.436 40.915", "Si 1.915 5.765 40.904", "Ti 7.356 2.613 38.931", "Ti 5.003 3.462 42.933", "Si 7.306 2.686 43.551", "Si 5.766 1.906 40.888", "Si 6.529 4.210 40.872", "Ti 5.704 5.783 38.771", "Ti 3.469 6.539 42.929", "Si 5.770 5.766 43.561", "Si 4.231 4.993 40.877", "Si 4.991 7.304 40.863", "Si 0.385 4.935 38.515", "Ti 2.696 0.381 45.797", "Si 0.385 1.146 45.153", "Ti 5.777 1.922 45.800", "Si 3.467 2.694 45.152", "Ti 4.237 5.001 45.799", "Si 1.925 5.768 45.156", "Ti 1.157 3.460 45.797", "Si 6.547 4.228 45.160", "Ti 7.315 6.540 45.800", "Si 5.006 7.311 45.160", "Ti 0.394 1.159 49.813", "Si 2.704 0.391 50.503", "Si 1.160 7.315 47.809", "Si 1.931 1.925 47.812", "Ti 4.250 1.166 52.649", "Si 1.940 1.935 52.147", "Si 2.711 0.397 54.654", "Si 3.480 2.706 54.655", "Ti 3.474 2.700 49.813", "Si 5.784 1.931 50.503", "Si 4.241 1.156 47.809", "Si 5.010 3.466 47.813", "Ti 7.330 2.706 52.649", "Si 5.019 3.475 52.147", "Si 5.790 1.936 54.654", "Si 6.560 4.246 54.655", "Ti 1.934 5.779 49.813", "Si 4.245 5.011 50.503", "Si 2.701 4.235 47.809", "Si 3.470 6.546 47.813", "Ti 5.790 5.786 52.649", "Si 3.480 6.554 52.146", "Si 4.250 5.016 54.654", "Si 5.020 7.326 54.655", "Ti 6.553 4.239 49.813", "Si 1.165 3.471 50.503", "Si 7.320 2.695 47.810", "Si 0.391 5.004 47.813", "Ti 2.710 4.246 52.649", "Si 0.400 5.015 52.147", "Si 1.171 3.476 54.654", "Si 1.941 5.786 54.655", "Ti 5.014 7.319 49.814", "Si 7.325 6.551 50.503", "Si 5.780 5.775 47.810", "Si 6.550 0.385 47.813", "Ti 1.171 7.326 52.649", "Si 6.560 0.395 52.147", "Si 7.330 6.556 54.654", "Si 0.401 1.166 54.655"]}, "notes_on_the_results": {"warnings": ["In r²SCAN a site in the first atomic layer of C49-TiSi₂ is only 0.02 eV over the interface's lowest and gives a shift of −0.10 eV, so the shift hangs on which is taken.", "In r²SCAN the fit leaves C49-TiSi₂ under a mean pressure of 8.3 GPa, which can move a misfitting dopant's energy there by tenths of an eV from a relaxed film's."]}, "run_times": ["r²SCAN relaxation in our DFT code, 39 runs (176 to 352 atoms): 179 to 733 s each on 16 vCPUs (AMD EPYC).", "search of the dopant's sites with the learned potential PET-MAD (176 atoms): 659 s on 16 vCPUs (AMD EPYC).", "r²SCAN single point in our DFT code, 27 runs (2 to 352 atoms): 3 to 708 s each on 16 vCPUs (AMD EPYC, Intel Xeon).", "run in our DFT code that needed a larger machine (176 atoms): 869 s on 32 vCPUs (AMD EPYC).", "r²SCAN single point in our DFT code (176 atoms): 634 s on 60 vCPUs (AMD EPYC).", "HSE06 single point in our DFT code, 6 runs (176 atoms): 276 to 773 s each on 60 vCPUs (AMD EPYC, Intel Xeon).", "HSE06 single point in our DFT code, 6 runs (176 atoms): 308 to 366 s each on 32 vCPUs (AMD EPYC).", "r²SCAN single point in our DFT code, 3 runs (352 atoms): 267 to 440 s each on 32 vCPUs (AMD EPYC).", "r²SCAN band edges of a bulk crystal in our DFT code, 2 runs (2 atoms): 5 s each on 16 vCPUs (AMD EPYC).", "HSE06 band edges of a bulk crystal in our DFT code (2 atoms): 7 s on 16 vCPUs (AMD EPYC)."]}